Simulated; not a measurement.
{"material": "NiSi on AlGaN₂(10-10)", "family": "contacts to nitride semiconductors", "design": {"semiconductor": "AlGaN2", "face": "(10-10)", "contact": "NiSi"}, "name": "NiSi on AlGaN₂(10-10)", "semiconductor": "AlGaN2", "semiconductor_face": "(10-10)", "contact": "NiSi", "contact_structure": "MnP type", "contact_space_group": "Pnma", "spin": "none, so any magnetic order is left out", "terminating_element": null, "segregated_element": null, "method": "Periodic cells of alternating semiconductor and contact, each with two interfaces and its own orientation of the contact, which takes the strain. The learned potential PET-MAD chose each cell's endings and arrangement. Our DFT code then relaxed all but the semiconductor's middle in r²SCAN (PAW, 480 eV). A barrier joins r²SCAN's Fermi level to the bulk's HSE06 band edges through the electrostatic potential in that middle, with spin–orbit coupling in the valence edge. It is the named face's, and the interface energy is the mean of that face's and the opposite one's. The interface energy is against the bulk semiconductor and the strained contact, whose strain energy is the learned potential's, at the chemical potentials given, which are in the middle of any range that is left free, and against the pure element for any added atoms. That with no reservoir has each cell at the potentials that favour it least, of those that the two crystals allow with the difference between the two mixed elements held as given. A relaxation has settled once its forces are under 0.12 eV/Å and the next step promises under 0.03 eV, or once they are under 0.35 eV/Å and two steps have gained under 0.03 eV.", "check_against_measurements": {"summary": "This method failed its comparison with measurements on such contacts. Against published electron barriers of 13 contacts on GaN and AlN, it was 1.16 eV off (root mean square), though studies of n-type and p-type layers differ by more than that among themselves. Within one study, the difference between two contacts was 1.00 eV off, which is worse than the 0.42 eV of predicting none. AlGaN₂, BN, most compounds and interface energies are unchecked. That comparison came before the search was made to favour stoichiometric faces, and a rerun of most of its cases was still worse than predicting none. The calculated gaps of GaN and AlN are 3.15 and 5.61 eV, against a measured 3.43 (Liu et al., MRS Proceedings) and 6.02 (Physical Review B 82, 075208, 2010). So these values are this method's, and aren't known to be a real contact's.", "properties": {}}, "notes": ["this face is nonpolar, but the ordered crystal's two sides differ, so the barrier is one side's, and is rough, as the potential's slope in the semiconductor's middle is followed in a straight line to the face", "every interface is clean and at 0 K; the search lets the outer 3 to 4 Å of each crystal mix, which for a reactive metal can take up most or all of the contact, as that may be only 11 Å thick", "the search is short and can miss the lowest arrangement, and the barriers have no image lowering or band bending", "the k-mesh is shifted to leave out the zone's centre, so states at a band's very edge aren't sampled; a negative barrier means that the Fermi level lies in the band, and its size is rough", "VASP supplied the band edges' small steps from the k-mesh to the true extrema, and the spin–orbit shift", "the two mixed elements' chemical potentials differ as the energies of formation of AlN and GaN do, or as nearly as the contact allows", "in choosing the cells, any more or less N than a stoichiometric face has was priced at whichever end of the semiconductor's range of chemical potentials favours it least", "AlGaN₂ is an ordered crystal, which stands for the alloy with equal parts"], "electron_barrier_eV": 1.39, "hole_barrier_eV": 2.79, "hse06_band_gap_eV": 4.18, "interface_energy_J_per_m2": 1.17, "interface_energy_with_no_reservoir_J_per_m2": 1.17, "values_are": "means over the cells", "cells_without_a_result": 0, "barrier_standard_error_eV": 0.22, "barrier_standard_error_is": "from these cells' scatter", "chemical_potentials_against_the_elements_eV": {"Al": -2.6, "Ga": -0.65, "N": -0.65, "Ni": -0.48, "Si": -0.48}, "cells": [{"contact_face": "(001)", "contact_strains_percent": [-0.2, -6.0], "area_angstrom2": 32.1, "formula": "Al18Ga20N38Ni20Si20", "electron_barrier_eV": 1.18, "hole_barrier_eV": 3.01, "interface_energy_J_per_m2": 1.01, "rough_electron_barrier_at_the_opposite_face_eV": 2.39, "k_mesh": [6, 6, 1], "largest_force_eV_per_angstrom": 0.08, "relaxation_settled": true, "thickest_mixed_layer_angstrom": 0.0, "contact_atoms": 40, "contact_atoms_over_3.6_angstrom_from_the_semiconductors": 24, "structure_from_the_learned_potential": {"lattice_angstrom": [[3.145, 5.098, 0.0], [-3.145, 5.098, 0.0], [1.566, -2.444, 41.157]], "species": ["Si", "Si", "Si", "Si", "Ni", "Ni", "Ni", "Ni", "Si", "Si", "Ga", "Ga", "N", "N", "N", "N", "Al", "Al", "Ga", "Ga", "N", "N", "N", "N", "Al", "Al", "N", "N", "Ga", "Ga", "Al", "N", "Al", "N", "Ga", "N", "Ga", "N", "Al", "N", "Al", "N", "Ga", "N", "Ga", "N", "Al", "N", "Al", "N", "Ga", "N", "Ga", "N", "Al", "N", "Al", "N", "Ga", "N", "Ga", "N", "Al", "N", "Al", "N", "Ga", "N", "Ga", "N", "Al", "Al", "N", "N", "N", "N", "Ga", "Ga", "Al", "Al", "N", "N", "N", "N", "Ga", "Ga", "Si", "Si", "Ni", "Ni", "Ni", "Ni", "Si", "Si", "Si", "Si", "Ni", "Ni", "Ni", "Ni", "Si", "Si", "Si", "Si", "Ni", "Ni", "Ni", "Ni", "Si", "Si", "Si", "Si", "Ni", "Ni", "Ni", "Ni"], "cartesian_positions_angstrom": [[1.573, 4.043, -17.393], [-1.577, 4.043, -17.393], [-0.004, 2.207, -16.504], [-0.004, 7.293, -16.487], [-1.59, 5.724, -15.981], [1.582, 5.724, -15.981], [-1.567, 3.282, -15.12], [1.558, 3.282, -15.12], [-0.002, 4.953, -14.47], [-0.002, 10.034, -14.459], [-0.002, 2.546, -13.227], [-0.002, 7.648, -13.226], [-0.005, 5.781, -13.03], [-0.005, 0.679, -13.026], [-0.001, 3.225, -11.408], [-0.001, 8.322, -11.406], [-0.0, 5.119, -11.318], [-0.0, 10.216, -11.314], [1.572, 7.64, -10.47], [-1.574, 7.64, -10.47], [-1.573, 5.684, -10.406], [1.571, 5.684, -10.406], [1.572, 3.211, -8.649], [-1.574, 3.211, -8.649], [-1.572, 5.108, -8.607], [1.572, 5.108, -8.607], [-0.001, 0.582, -7.706], [-0.001, 5.68, -7.705], [-0.001, 7.644, -7.728], [-0.001, 2.547, -7.728], [0.0, 5.106, -5.895], [-0.0, 3.21, -5.91], [0.0, 0.009, -5.896], [-0.0, 8.308, -5.91], [-1.573, 2.55, -4.994], [1.573, 5.681, -4.994], [1.573, 2.55, -4.994], [-1.573, 5.681, -4.994], [1.573, 5.109, -3.178], [1.573, 3.217, -3.178], [-1.573, 5.109, -3.178], [-1.573, 3.217, -3.178], [0.0, 2.55, -2.27], [0.0, 0.584, -2.27], [0.0, 7.647, -2.27], [0.0, 5.681, -2.27], [0.0, 0.012, -0.454], [0.0, 8.314, -0.454], [0.0, 5.109, -0.454], [0.0, 3.217, -0.454], [1.573, 2.55, 0.454], [-1.573, 5.681, 0.454], [-1.573, 2.55, 0.454], [1.573, 5.681, 0.454], [-1.573, 5.109, 2.27], [-1.573, 3.217, 2.27], [1.573, 5.109, 2.27], [1.573, 3.217, 2.27], [0.0, 7.647, 3.178], [0.0, 5.681, 3.178], [0.0, 2.55, 3.178], [0.0, 0.584, 3.178], [0.0, 5.109, 4.994], [0.0, 3.217, 4.994], [0.0, 0.012, 4.994], [0.0, 8.314, 4.994], [-1.572, 2.553, 5.896], [1.572, 5.686, 5.906], [1.573, 2.553, 5.897], [-1.573, 5.686, 5.906], [-1.572, 5.107, 7.702], [1.573, 5.107, 7.702], [1.573, 3.215, 7.729], [-1.572, 3.215, 7.729], [0.0, 0.588, 8.621], [-0.0, 5.685, 8.621], [0.001, 7.65, 8.628], [0.0, 2.553, 8.629], [0.002, 10.209, 10.399], [-0.001, 5.111, 10.399], [0.004, 8.315, 10.46], [-0.001, 3.217, 10.461], [1.572, 5.712, 11.325], [-1.573, 5.721, 11.329], [1.574, 2.631, 11.488], [-1.572, 2.625, 11.494], [1.57, 5.009, 12.962], [-1.576, 5.043, 12.974], [0.019, 8.449, 13.63], [-0.036, 3.352, 13.63], [-0.023, 0.725, 14.407], [0.012, 5.822, 14.407], [-1.579, 7.397, 14.947], [1.566, 7.406, 14.984], [-0.01, 9.253, 15.866], [-0.004, 4.156, 15.866], [1.566, 5.761, 16.582], [-1.58, 5.767, 16.571], [1.567, 3.201, 17.23], [-1.579, 3.202, 17.233], [-0.008, 6.716, 17.935], [-0.004, 1.619, 17.935], [1.565, 4.854, 18.766], [-1.58, 4.858, 18.764], [-0.006, 8.368, 19.476], [-0.01, 3.27, 19.476], [-0.009, 5.819, 20.138], [-0.007, 0.722, 20.138], [-1.58, 7.406, 20.852], [1.565, 7.402, 20.853], [-0.008, 9.267, 21.68], [-0.008, 4.169, 21.681], [1.564, 5.75, 22.391], [-1.582, 5.752, 22.389], [1.564, 3.216, 23.029], [-1.581, 3.214, 23.025]]}, "structure_relaxed_in_r2scan": {"lattice_angstrom": [[3.145, 5.098, 0.0], [-3.145, 5.098, 0.0], [1.569, -2.503, 41.108]], "species": ["Si", "Si", "Si", "Si", "Ni", "Ni", "Ni", "Ni", "Si", "Si", "Ga", "Ga", "N", "N", "N", "N", "Al", "Al", "Ga", "Ga", "N", "N", "N", "N", "Al", "Al", "N", "N", "Ga", "Ga", "Al", "N", "Al", "N", "Ga", "N", "Ga", "N", "Al", "N", "Al", "N", "Ga", "N", "Ga", "N", "Al", "N", "Al", "N", "Ga", "N", "Ga", "N", "Al", "N", "Al", "N", "Ga", "N", "Ga", "N", "Al", "N", "Al", "N", "Ga", "N", "Ga", "N", "Al", "Al", "N", "N", "N", "N", "Ga", "Ga", "Al", "Al", "N", "N", "N", "N", "Ga", "Ga", "Si", "Si", "Ni", "Ni", "Ni", "Ni", "Si", "Si", "Si", "Si", "Ni", "Ni", "Ni", "Ni", "Si", "Si", "Si", "Si", "Ni", "Ni", "Ni", "Ni", "Si", "Si", "Si", "Si", "Ni", "Ni", "Ni", "Ni"], "cartesian_positions_angstrom": [[1.575, 4.1, -17.378], [-1.578, 4.1, -17.378], [-0.002, 2.254, -16.484], [-0.002, 7.324, -16.452], [-1.601, 5.768, -15.959], [1.597, 5.768, -15.959], [-1.562, 3.31, -15.122], [1.559, 3.31, -15.122], [-0.002, 4.971, -14.472], [-0.002, 10.04, -14.448], [-0.001, 2.552, -13.241], [-0.001, 7.654, -13.24], [-0.001, 5.784, -13.02], [-0.001, 0.683, -13.012], [-0.001, 3.221, -11.406], [-0.001, 8.318, -11.403], [-0.001, 5.113, -11.312], [-0.001, 10.209, -11.305], [1.573, 7.638, -10.477], [-1.574, 7.638, -10.477], [-1.572, 5.684, -10.399], [1.571, 5.684, -10.399], [1.572, 3.209, -8.646], [-1.573, 3.209, -8.646], [-1.573, 5.105, -8.607], [1.572, 5.105, -8.607], [-0.0, 0.582, -7.702], [-0.0, 5.68, -7.701], [-0.0, 7.642, -7.73], [-0.0, 2.544, -7.73], [-0.0, 5.106, -5.898], [-0.0, 3.21, -5.905], [-0.0, 0.008, -5.898], [-0.0, 8.308, -5.905], [-1.573, 2.55, -4.994], [1.573, 5.681, -4.994], [1.573, 2.55, -4.994], [-1.573, 5.681, -4.994], [1.573, 5.109, -3.178], [1.573, 3.217, -3.178], [-1.573, 5.109, -3.178], [-1.573, 3.217, -3.178], [0.0, 2.55, -2.27], [0.0, 0.584, -2.27], [0.0, 7.647, -2.27], [0.0, 5.681, -2.27], [0.0, 0.012, -0.454], [0.0, 8.314, -0.454], [0.0, 5.109, -0.454], [0.0, 3.217, -0.454], [1.573, 2.55, 0.454], [-1.573, 5.681, 0.454], [-1.573, 2.55, 0.454], [1.573, 5.681, 0.454], [-1.573, 5.109, 2.27], [-1.573, 3.217, 2.27], [1.573, 5.109, 2.27], [1.573, 3.217, 2.27], [0.0, 7.647, 3.178], [0.0, 5.681, 3.178], [0.0, 2.55, 3.178], [0.0, 0.584, 3.178], [0.0, 5.109, 4.994], [0.0, 3.217, 4.994], [0.0, 0.012, 4.994], [0.0, 8.314, 4.994], [-1.573, 2.554, 5.902], [1.573, 5.687, 5.906], [1.573, 2.554, 5.903], [-1.573, 5.687, 5.905], [-1.573, 5.11, 7.708], [1.572, 5.11, 7.709], [1.572, 3.216, 7.731], [-1.573, 3.216, 7.73], [-0.0, 0.593, 8.621], [-0.002, 5.691, 8.621], [-0.0, 7.655, 8.646], [-0.001, 2.558, 8.646], [0.0, 10.216, 10.409], [-0.003, 5.118, 10.409], [0.002, 8.323, 10.467], [-0.004, 3.226, 10.467], [1.571, 5.716, 11.32], [-1.574, 5.725, 11.327], [1.572, 2.646, 11.515], [-1.574, 2.64, 11.524], [1.57, 5.029, 12.964], [-1.576, 5.069, 12.985], [0.017, 8.445, 13.598], [-0.026, 3.348, 13.598], [-0.029, 0.723, 14.392], [0.022, 5.82, 14.392], [-1.577, 7.391, 14.912], [1.569, 7.414, 14.953], [-0.008, 9.252, 15.854], [-0.001, 4.155, 15.854], [1.568, 5.761, 16.545], [-1.577, 5.767, 16.536], [1.568, 3.199, 17.202], [-1.577, 3.199, 17.204], [-0.006, 6.705, 17.902], [-0.003, 1.608, 17.902], [1.568, 4.857, 18.734], [-1.578, 4.862, 18.732], [-0.001, 8.364, 19.434], [-0.009, 3.266, 19.434], [-0.006, 5.816, 20.112], [-0.005, 0.719, 20.112], [-1.578, 7.414, 20.812], [1.567, 7.41, 20.816], [-0.006, 9.258, 21.648], [-0.005, 4.161, 21.648], [1.567, 5.752, 22.355], [-1.578, 5.756, 22.352], [1.567, 3.214, 22.992], [-1.578, 3.211, 22.986]]}}, {"contact_face": "(011)", "contact_strains_percent": [-0.2, -3.2], "area_angstrom2": 32.1, "formula": "Al18Ga20N38Ni20Si20", "electron_barrier_eV": 1.61, "hole_barrier_eV": 2.57, "interface_energy_J_per_m2": 1.34, "rough_electron_barrier_at_the_opposite_face_eV": 2.19, "k_mesh": [6, 4, 1], "largest_force_eV_per_angstrom": 0.078, "relaxation_settled": true, "thickest_mixed_layer_angstrom": 0.0, "contact_atoms": 40, "contact_atoms_over_3.6_angstrom_from_the_semiconductors": 24, "structure_from_the_learned_potential": {"lattice_angstrom": [[0.0, 5.098, 0.0], [-6.291, 0.0, 0.0], [1.502, -2.389, 41.072]], "species": ["Si", "Si", "Si", "Si", "Ni", "Ni", "Ni", "Ni", "Si", "Si", "Ga", "Ga", "N", "N", "N", "N", "Al", "Al", "Ga", "Ga", "N", "N", "N", "N", "Al", "Al", "N", "N", "Ga", "Ga", "Al", "N", "Al", "N", "Ga", "N", "Ga", "N", "Al", "N", "Al", "N", "Ga", "N", "Ga", "N", "Al", "N", "Al", "N", "Ga", "N", "Ga", "N", "Al", "N", "Al", "N", "Ga", "N", "Ga", "N", "Al", "N", "Al", "N", "Ga", "N", "Ga", "N", "Al", "Al", "N", "N", "N", "N", "Ga", "Ga", "Al", "Al", "N", "N", "N", "N", "Ga", "Ga", "Si", "Si", "Ni", "Ni", "Ni", "Ni", "Si", "Si", "Si", "Si", "Ni", "Ni", "Ni", "Ni", "Si", "Si", "Si", "Si", "Ni", "Ni", "Ni", "Ni", "Si", "Si", "Si", "Si", "Ni", "Ni", "Ni", "Ni"], "cartesian_positions_angstrom": [[-4.831, 4.875, -17.402], [-1.713, 4.171, -17.4], [-3.32, 2.485, -16.482], [-0.155, 1.9, -16.396], [-1.992, 0.735, -15.919], [-4.582, 0.89, -15.543], [-5.129, 3.479, -15.311], [-1.542, 3.341, -15.117], [-0.24, 0.04, -14.54], [-3.226, 4.68, -14.358], [-0.018, 2.635, -13.25], [-2.961, 2.44, -13.201], [-0.105, 0.764, -13.038], [-3.248, 0.604, -13.021], [-6.279, 3.254, -11.42], [-3.132, 3.189, -11.408], [-0.011, 5.145, -11.336], [-3.166, 5.088, -11.289], [-4.718, 2.539, -10.477], [-1.556, 2.543, -10.456], [-1.584, 0.584, -10.409], [-4.735, 0.584, -10.406], [-4.718, 3.209, -8.656], [-1.568, 3.211, -8.645], [-1.574, 5.107, -8.604], [-4.726, 5.106, -8.604], [-3.149, 0.58, -7.709], [-0.004, 0.582, -7.704], [-3.146, 2.545, -7.729], [-6.287, 2.546, -7.724], [-6.291, 0.008, -5.893], [-6.29, 3.21, -5.91], [-3.145, 0.008, -5.896], [-3.146, 3.209, -5.913], [-1.573, 2.55, -4.994], [-1.573, 0.584, -4.994], [-4.718, 2.55, -4.994], [-4.718, 0.584, -4.994], [-4.718, 0.012, -3.178], [-4.718, 3.217, -3.178], [-1.573, 0.012, -3.178], [-1.573, 3.217, -3.178], [-6.291, 2.55, -2.27], [-6.291, 0.584, -2.27], [-3.145, 2.55, -2.27], [-3.145, 0.584, -2.27], [-3.145, 0.012, -0.454], [-3.145, 3.217, -0.454], [-6.291, 0.012, -0.454], [-6.291, 3.217, -0.454], [-4.718, 2.55, 0.454], [-4.718, 0.584, 0.454], [-1.573, 2.55, 0.454], [-1.573, 0.584, 0.454], [-1.573, 0.012, 2.27], [-1.573, 3.217, 2.27], [-4.718, 0.012, 2.27], [-4.718, 3.217, 2.27], [-3.145, 2.55, 3.178], [-3.145, 0.584, 3.178], [-6.291, 2.55, 3.178], [-6.291, 0.584, 3.178], [-6.291, 0.012, 4.994], [-6.291, 3.217, 4.994], [-3.145, 0.012, 4.994], [-3.145, 3.217, 4.994], [-1.575, 2.553, 5.896], [-1.574, 0.589, 5.902], [-4.716, 2.553, 5.9], [-4.717, 0.588, 5.907], [-1.574, 5.109, 7.695], [-4.712, 5.108, 7.704], [-1.581, 3.217, 7.729], [-4.713, 3.214, 7.737], [-0.003, 0.59, 8.602], [-3.138, 0.588, 8.627], [-0.006, 2.55, 8.616], [-3.142, 2.554, 8.647], [-0.006, 5.113, 10.376], [-3.127, 5.117, 10.41], [-0.012, 3.221, 10.441], [-3.149, 3.22, 10.5], [-4.722, 0.581, 11.295], [-1.552, 0.668, 11.322], [-4.752, 2.575, 11.466], [-1.562, 2.68, 11.511], [-4.755, 4.79, 12.879], [-1.495, 0.159, 13.025], [-0.216, 3.482, 13.671], [-2.833, 3.598, 13.829], [-3.424, 1.005, 14.062], [-5.994, 0.896, 14.326], [-1.561, 2.003, 14.861], [-4.67, 2.647, 14.904], [-6.177, 4.346, 15.88], [-3.037, 5.016, 15.898], [-1.778, 3.416, 16.739], [-4.885, 0.977, 16.67], [-1.168, 0.888, 16.936], [-4.35, 3.509, 17.07], [-3.063, 1.811, 17.849], [-6.226, 2.549, 17.862], [-1.587, 4.43, 18.768], [-4.733, 0.037, 18.758], [-3.479, 3.44, 19.568], [-0.332, 0.992, 19.596], [-2.91, 0.888, 19.954], [-6.048, 3.542, 19.946], [-4.791, 1.883, 20.771], [-1.66, 2.584, 20.75], [-3.322, 4.362, 21.678], [-0.142, 0.009, 21.678], [-5.205, 3.441, 22.613], [-2.034, 0.967, 22.459], [-4.595, 0.878, 22.807], [-1.492, 3.524, 22.818]]}, "structure_relaxed_in_r2scan": {"lattice_angstrom": [[0.0, 5.098, 0.0], [-6.291, 0.0, 0.0], [1.413, -2.457, 41.145]], "species": ["Si", "Si", "Si", "Si", "Ni", "Ni", "Ni", "Ni", "Si", "Si", "Ga", "Ga", "N", "N", "N", "N", "Al", "Al", "Ga", "Ga", "N", "N", "N", "N", "Al", "Al", "N", "N", "Ga", "Ga", "Al", "N", "Al", "N", "Ga", "N", "Ga", "N", "Al", "N", "Al", "N", "Ga", "N", "Ga", "N", "Al", "N", "Al", "N", "Ga", "N", "Ga", "N", "Al", "N", "Al", "N", "Ga", "N", "Ga", "N", "Al", "N", "Al", "N", "Ga", "N", "Ga", "N", "Al", "Al", "N", "N", "N", "N", "Ga", "Ga", "Al", "Al", "N", "N", "N", "N", "Ga", "Ga", "Si", "Si", "Ni", "Ni", "Ni", "Ni", "Si", "Si", "Si", "Si", "Ni", "Ni", "Ni", "Ni", "Si", "Si", "Si", "Si", "Ni", "Ni", "Ni", "Ni", "Si", "Si", "Si", "Si", "Ni", "Ni", "Ni", "Ni"], "cartesian_positions_angstrom": [[-4.764, 4.914, -17.403], [-1.66, 4.204, -17.386], [-3.304, 2.5, -16.47], [-0.152, 1.913, -16.362], [-1.994, 0.753, -15.893], [-4.585, 0.909, -15.534], [-5.092, 3.478, -15.291], [-1.548, 3.358, -15.118], [-0.222, 0.044, -14.554], [-3.224, 4.705, -14.339], [0.032, 2.634, -13.268], [-2.963, 2.455, -13.227], [-0.114, 0.762, -13.04], [-3.256, 0.625, -12.994], [-6.282, 3.252, -11.418], [-3.136, 3.196, -11.398], [-0.018, 5.143, -11.342], [-3.172, 5.092, -11.279], [-4.718, 2.542, -10.487], [-1.56, 2.545, -10.473], [-1.586, 0.59, -10.399], [-4.746, 0.59, -10.395], [-4.722, 3.21, -8.65], [-1.57, 3.211, -8.644], [-1.576, 5.108, -8.608], [-4.732, 5.107, -8.607], [-3.152, 0.583, -7.704], [-0.007, 0.585, -7.696], [-3.149, 2.545, -7.735], [-6.291, 2.546, -7.729], [-6.292, 0.008, -5.896], [-6.29, 3.21, -5.904], [-3.146, 0.008, -5.901], [-3.145, 3.209, -5.908], [-1.573, 2.55, -4.994], [-1.573, 0.584, -4.994], [-4.718, 2.55, -4.994], [-4.718, 0.584, -4.994], [-4.718, 0.012, -3.178], [-4.718, 3.217, -3.178], [-1.573, 0.012, -3.178], [-1.573, 3.217, -3.178], [-6.291, 2.55, -2.27], [-6.291, 0.584, -2.27], [-3.145, 2.55, -2.27], [-3.145, 0.584, -2.27], [-3.145, 0.012, -0.454], [-3.145, 3.217, -0.454], [-6.291, 0.012, -0.454], [-6.291, 3.217, -0.454], [-4.718, 2.55, 0.454], [-4.718, 0.584, 0.454], [-1.573, 2.55, 0.454], [-1.573, 0.584, 0.454], [-1.573, 0.012, 2.27], [-1.573, 3.217, 2.27], [-4.718, 0.012, 2.27], [-4.718, 3.217, 2.27], [-3.145, 2.55, 3.178], [-3.145, 0.584, 3.178], [-6.291, 2.55, 3.178], [-6.291, 0.584, 3.178], [-6.291, 0.012, 4.994], [-6.291, 3.217, 4.994], [-3.145, 0.012, 4.994], [-3.145, 3.217, 4.994], [-1.576, 2.556, 5.901], [-1.574, 0.596, 5.892], [-4.716, 2.558, 5.908], [-4.716, 0.595, 5.9], [-1.578, 5.124, 7.696], [-4.714, 5.124, 7.71], [-1.59, 3.232, 7.712], [-4.717, 3.23, 7.727], [-0.008, 0.614, 8.588], [-3.137, 0.612, 8.62], [-0.017, 2.574, 8.622], [-3.148, 2.579, 8.663], [-0.008, 5.141, 10.374], [-3.127, 5.151, 10.42], [-0.038, 3.253, 10.415], [-3.16, 3.253, 10.492], [-4.728, 0.633, 11.267], [-1.542, 0.686, 11.332], [-4.783, 2.635, 11.491], [-1.573, 2.707, 11.529], [-4.73, 4.837, 12.842], [-1.466, 0.159, 13.037], [-0.136, 3.45, 13.613], [-2.802, 3.544, 13.703], [-3.358, 0.944, 14.091], [-5.966, 0.873, 14.339], [-1.519, 2.032, 14.859], [-4.59, 2.617, 14.886], [-6.162, 4.286, 15.867], [-3.007, 4.934, 15.922], [-1.731, 3.367, 16.806], [-4.862, 0.924, 16.689], [-1.141, 0.847, 16.933], [-4.337, 3.453, 17.08], [-3.037, 1.76, 17.866], [-6.2, 2.498, 17.908], [-1.564, 4.381, 18.823], [-4.715, -0.023, 18.781], [-3.472, 3.389, 19.631], [-0.29, 0.937, 19.654], [-2.9, 0.838, 19.994], [-6.035, 3.488, 20.008], [-4.775, 1.824, 20.844], [-1.646, 2.527, 20.803], [-3.342, 4.322, 21.748], [-0.165, -0.026, 21.747], [-5.223, 3.404, 22.68], [-2.062, 0.923, 22.538], [-4.63, 0.839, 22.914], [-1.511, 3.479, 22.866]]}}], "run_times": ["structure search with the learned potential PET-MAD, 2 runs (116 atoms): 395 to 443 s each on 16 vCPUs (AMD EPYC).", "r²SCAN relaxation in our DFT code, 2 runs (116 atoms): 202 to 330 s each on 16 vCPUs (Intel Xeon).", "r²SCAN single point in our DFT code (116 atoms): 1,307 s on 16 vCPUs (AMD EPYC).", "r²SCAN single point in our DFT code (116 atoms): 80 s on 16 vCPUs (AMD EPYC)."]}